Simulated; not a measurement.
{"formula": "NiTi2S4", "space_group": "C2/m", "property": "orbital make-up of the electronic states", "method": {"name": "r²SCAN, with Löwdin's projections of the states", "program": "our DFT code", "known_error": "In our tests on 61 crystals, our DFT code and VASP agreed within 0.05 eV on a centre and 1 point on a share nine times in ten, but another choice of orbitals often changes a share by 10 to 60% of itself, and typically moves a centre by 0.1 eV, or by 0.3 for an early metal's d and 0.7 for a metal's p."}, "notes": ["Our DFT code projects the states on free atoms' orbitals, made orthogonal by Löwdin's method, and our own script averages over energy, so counts and shares are approximate.", "A shell's centre is the mean energy of the middle 80% of its filled states, over all its element's atoms, and its marks are the means around their 10% and 90% points. Its count includes its share of the bonds, so a formally empty shell has one too.", "Energies are from the Fermi level, and states are counted down to −12 eV, or −17 for Ti 3d and S 3p. A shell may have gaps between its marks, so its centre is a mean and needn't be a level. Weight in a distant band can pull a mark far out, and the centre too.", "Densities of states are of both spins, and are converged to about 5%, except beside narrow peaks and in dips. Those at the Fermi level are averaged over about 0.1 eV, so beside a steep edge they take in its tail.", "The rest of the states lies in shells that aren't named, such as most elements' outer s, or in no orbital, as between the atoms. Most metals' empty p shells aren't projected on, so their neighbours' counts and shares take in part of that weight.", "The remaining notes are on the crystal's structure and ground state.", "The crystal lies 8 meV per atom above another structure of this formula, one built by analogy with a form of NiZr₂S₄, in space group Cm.", "A real form can lie above another if it is made at high pressure or temperature. DFT can also misrank two forms, as r²SCAN puts rutile above anatase, and hcp Co above bcc.", "Without a U, r²SCAN can turn an insulating sulfide or selenide with moments into a metal, as r²SCAN did GaV₄S₈ in our tests, though most such metals had no gap in HSE06 either.", "r²SCAN can give a metal moments that are too large, or that the real one lacks, and can choose the wrong order."], "values": {"filled_shells": {"Ni 3d": {"electrons_per_atom": 8.7, "centre_eV": -2.38, "lower_mark_eV": -4.8, "upper_mark_eV": -1.0}, "Ti 3d": {"electrons_per_atom": 2.8, "centre_eV": -3.31, "lower_mark_eV": null, "upper_mark_eV": -0.4}, "S 3p": {"electrons_per_atom": 4.6, "centre_eV": -4.33, "lower_mark_eV": -6.3, "upper_mark_eV": -2.1}}, "states_at_the_fermi_level_per_eV_per_atom": 0.32, "mean_states_per_eV_per_atom_in_ranges_from_the_fermi_level": {"−1.5 to 0 eV": 0.4, "−0.3 to 0 eV": 0.39, "0 to 0.3 eV": 0.37, "0 to 1.5 eV": 0.79}, "shares_at_the_fermi_level_percent": {"Ti 3d": 64, "Ni 3d": 18, "S 3p": 13, "the rest": 5}, "states_at_the_fermi_level_per_eV_per_atom_of_its_element": {"Ni 3d": 0.4, "Ti 3d": 0.71, "S 3p": 0.074}}, "structure": {"cell": {"a": 12.759, "b": 3.411, "c": 5.901, "beta": 117.47}, "sites": [["Ni", "2a", 0, 0, 0], ["Ti", "4i", 0.2575, 0, 0.2641], ["S", "4i", 0.1201, 0, 0.447], ["S", "4i", 0.3757, 0, 0.0382]], "relaxed_in": "r²SCAN", "starting_structure": "a calculated one from the Materials Project"}, "ground_state": {"method": "r²SCAN", "program": "our DFT code", "energy_above_hull_meV_per_atom": 8, "magnetic_order": "ferrimagnetic"}, "notes_on_the_results": {"notes": ["Part of Ti 3d lies far down, among the s bands, which pull its lower mark down to −8.4 eV, so that isn't given as a value.", "Within 1.5 eV of the Fermi level the density of states, per eV and atom and averaged over about 0.1 eV, is highest (1.06) at +1.30 eV. Within 1.5 eV of the Fermi level it is lowest (0.31) at +0.05 eV."]}, "run_times": {"this_property": ["Our DFT code, r²SCAN single point with density of states (7 atoms, 847 k-points, 5,200-point k-mesh for the density of states, spin-polarised): 58 s on 16 vCPUs (AMD EPYC)."]}}